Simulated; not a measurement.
{"formula": "LaNiCu", "space_group": "Pmma", "property": "relaxed structure and formation energy", "method": {"name": "r²SCAN", "program": "dft", "known_error": "On alloys and other crystals with few anions or none in our tests, it missed measured formation enthalpies by 0.05 eV per atom and volumes by 1.5% on average. Its competing phases and elements may have used any of our builds. Put on one zero, their energies agreed within 0.13 meV per atom in nine of ten, but about one magnetic run in fifty ended in another state."}, "notes": ["A learned potential took the relaxation's first steps, and DFT finished it. No distortion of lower symmetry was looked for, except any that an order of spins or orbitals brings, so the crystal may be unstable against one.", "The hull is built from a list of measured and predicted phases of these elements, in the same method. Most of those were relaxed by a learned potential and then loosely by DFT, which in a few left the potential's cell as it was.", "In our tests the cohesive energies of 22 transition metals missed by 0.4 eV per atom on average, and a compound carries its elements' errors in proportion.", "The states at the Fermi level are averaged over about 0.1 eV.", "The formation energy is relative to double hcp La, ferromagnetic fcc Ni and fcc Cu."], "values": {"formation_energy_eV_per_atom": -0.229, "energy_above_hull_meV_per_atom": 6, "cohesive_energy_eV_per_atom": 4.39, "band_gap_eV": 0.0, "states_at_fermi_level_per_eV_per_atom": 0.68, "unenhanced_sommerfeld_coefficient_mJ_per_K2_per_mol_of_atoms": 1.6, "density_g_per_cm3": 7.27, "volume_Å3_per_atom": 19.88, "magnetic_order": "none", "dimensions_of_bonding": 3, "is_polar": false, "nearest_neighbours_Å": {"Ni–Ni": 2.37, "Ni–Cu": 2.42, "La–Ni": 3.02}, "neighbours": {"La": "6 Ni (2 at 3.02 and 4 at 3.07 Å), 6 Cu (4 at 3.14 and 2 at 3.26 Å) and 4 La (2 at 3.94 and 2 at 4.00 Å)", "Ni": "2 Ni at 2.37 Å, 1 Cu at 2.42 Å and 6 La (2 at 3.02 and 4 at 3.07 Å)", "Cu": "1 Ni at 2.42 Å, 2 Cu at 2.45 Å and 6 La (4 at 3.14 and 2 at 3.26 Å)"}, "lowest_mixture_of_other_formulas": [{"formula": "LaCu2", "space_group": "P6/mmm", "share_of_atoms": 0.5, "formation_energy_eV_per_atom": -0.195, "structure_is_from": "the Materials Project"}, {"formula": "La7Ni16", "space_group": "I-42m", "share_of_atoms": 0.426, "formation_energy_eV_per_atom": -0.278, "structure_is_from": "the Materials Project"}, {"formula": "LaNi", "space_group": "Cmcm", "share_of_atoms": 0.074, "formation_energy_eV_per_atom": -0.264, "structure_is_from": "the Materials Project"}], "energy_above_that_mixture_meV_per_atom": 6}, "structure": {"cell": {"a": 4.138, "b": 3.94, "c": 7.315}, "sites": [["La", "2e", 0.25, 0, 0.2338], ["Ni", "2f", 0.25, 0.5, 0.9205], ["Cu", "2f", 0.25, 0.5, 0.5894]], "relaxed_in": "r²SCAN", "before_relaxation": {"source": "a guess, made by putting other elements into another crystal's structure, and relaxing or resizing it with learned potentials", "space_group": "Pmma", "cell": {"a": 4.163, "b": 3.889, "c": 7.304}, "sites": [["La", "2e", 0.25, 0, 0.2342], ["Ni", "2f", 0.25, 0.5, 0.9205], ["Cu", "2f", 0.25, 0.5, 0.5876]]}}, "notes_on_the_results": {"notes": ["Another structure of this formula, one from Alexandria in space group P-6m2, lies 12 meV per atom above the crystal.", "The relaxed crystal is itself among the listed phases, one built by analogy with a form of ThNiCu.", "No lower state came from starting with parallel or opposed spins."]}, "run_times": {"relaxation_and_ground_state": ["The learned potential PET-OMat, first guess at the structure, which DFT may not use (6 atoms): 9 s on 4 vCPUs (AMD EPYC).", "r²SCAN single point, 11 runs: from 8 s (6 atoms, 288 k-points, light settings) to 41 s (12 atoms, 140 k-points, spin-polarised, light settings) on 4 vCPUs (AMD EPYC), summing to 3.9 min.", "r²SCAN single point (12 atoms, 144 k-points, spin-polarised, light settings): 15 s on 16 vCPUs (AMD EPYC).", "r²SCAN relaxation (6 atoms, 336 k-points, 5 steps): 21 s on 4 vCPUs (AMD EPYC).", "r²SCAN single point with band energies (6 atoms, 392 k-points, bands at 304 k-points): 10 s on 16 vCPUs (AMD EPYC).", "Together these used 24 vCPU-minutes."]}}